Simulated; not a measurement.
{"formula": "CaTe", "space_group": "Fm-3m", "property": "relaxed structure and ground state", "method": {"name": "SCAN", "program": "VASP 6.6.1", "in_general": "The crystal is relaxed with density functional theory in VASP, a plane-wave PAW code, using SCAN, a meta-GGA functional, with spin. DFT starts from a learned potential's guess (PET-MAD or PET-OMat) where that lies near the starting structure, and from the starting structure too where the guess goes far. A few collinear magnetic orders are tried wherever a moment survives, and the relaxation keeps the starting symmetry unless such an order lowers it. All this is at 0 K, for perfectly ordered crystals, without zero-point energy, spin–orbit coupling, a Hubbard U or long-range dispersion forces. VASP gives the energies, forces and stresses, and our own optimiser moves the atoms and the cell, with the stress corrected for the finite cutoff.", "caveats": ["Spin–orbit coupling, which is left out, may narrow this gap. In our tests on 257 tellurides, pooled over methods from PBE and r²SCAN to hybrids and G₀W₀, it took 0.2 eV off the gap in the median, and up to 0.6."]}, "structure": {"cell": {"a": 6.377}, "sites": [["Ca", "4a", 0, 0, 0], ["Te", "4b", 0.5, 0.5, 0.5]], "relaxed_in": "SCAN", "starting_structure": "a measured one from the Crystallography Open Database", "before_relaxation": {"space_group": "Fm-3m", "cell": {"a": 6.345}, "sites": [["Ca", "4a", 0, 0, 0], ["Te", "4b", 0.5, 0.5, 0.5]]}}, "values": {"volume_Å3_per_atom": 32.42, "density_g_per_cm3": 4.29, "formation_energy_eV_per_atom": -1.837, "band_gap_eV": 1.94, "least_direct_gap_eV": 3.05, "magnetic_order": "none"}, "measured": ["Measured at an unlisted temperature: a = 6.345 Å (Wyckoff, Crystal Structures, volume 1, 1963; COD 9008608). The relaxed volume is 1.5% larger."], "notes_on_the_results": {"notes": ["Relaxed CaTe: space group Fm-3m, 2 atoms in the primitive cell, 32.42 Å³ per atom, 4.29 g/cm³", "Neighbours: Ca has 6 Te at 3.19 Å [CaTe₆ octahedron]. Te has 6 Ca at 3.19 Å.", "Formation energy: −1.837 eV per atom, from fcc Ca (space group Fm-3m) and trigonal Te (space group P3_121).", "Magnetism: no moments survive from a start with parallel spins.", "Band gap (SCAN): 1.94 eV, indirect, from Γ to X. The least direct gap is 3.05 eV, at X. Spin–orbit coupling, which is left out, may narrow this gap. In our tests on 257 tellurides, pooled over methods from PBE and r²SCAN to hybrids and G₀W₀, it took 0.2 eV off the gap in the median, and up to 0.6."]}, "run_times": {"this_calculation": ["VASP, SCAN single point, 2 runs (2 atoms): 20 s (7×7×7 k-mesh) and 21 s (4×4×4 k-mesh, spin-polarised, light settings) on 4 vCPUs.", "The learned potential PET-OMat, finite-difference Hessian to precondition DFT's relaxation (2 atoms): 10 s on 4 vCPUs (Intel Xeon).", "VASP, SCAN relaxation (2 atoms, 4×4×4 k-mesh, 3 steps): 31 s on 4 vCPUs (Intel Xeon).", "VASP, SCAN single point with band energies (2 atoms, 5×5×5 k-mesh, bands at 91 k-points): 91 s on 4 vCPUs (Intel Xeon).", "Together these used 12 vCPU-minutes."]}}